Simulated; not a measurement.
{"formula": "Yb(SeO3)Cl", "space_group": "Pnma", "property": "lattice thermal conductivity", "of": {"temperature_K": 600}, "method": {"name": "the phonons' Boltzmann equation with three-phonon, four-phonon and isotope scattering but none by spins, and wave-like tunnelling between branches, on forces from r²SCAN", "program": "The DFT code, phono3py 4.13 and FourPhonon 1.3, with our own scripts for the force constants", "known_error": "In our tests near 300 K, some in PBEsol, crystals that were too anharmonic for this method or had imaginary modes came out at 0.3 to 4 times the measured value."}, "notes": ["The crystal is taken as perfectly ordered, and any mixing of its elements on one kind of site, as in a solid solution, would usually lower the conductivity, and greatly if their masses differ widely.", "An element's sites are numbered in the order in which the structure lists them.", "Wavevectors q are in the reciprocal axes of the conventional cell.", "The values leave out spin–orbit coupling.", "The remaining notes are on the crystal's structure and ground state.", "r²SCAN binds trivalent Yb too weakly, by about 0.6 eV for each Yb atom beyond its usual error, and divalent YbCl₂ by 0.4, in our tests against measurement. It also puts Yb's filled 4f levels too high, which narrows the gap of a compound of divalent Yb or closes it.", "Beside the open 4f shell of trivalent Ce, Eu or Yb, the gap in r²SCAN usually opens at the 4f levels, and was 4 to 8 times too narrow in our tests on five oxides.", "r²SCAN can choose the wrong magnetic order, or give one to a crystal that really has none."], "caution": "Some of these results are doubtful; see the notes after them.", "values": {"conductivity_W_per_m_K": null}, "structure": {"cell": {"a": 7.223, "b": 6.862, "c": 8.682}, "sites": [["Yb", "4c", 0.1023, 0.25, 0.0402], ["Se", "4c", 0.2118, 0.25, 0.6355], ["Cl", "4c", 0.4359, 0.25, 0.1849], ["O", "4c", 0.2537, 0.25, 0.8251], ["O", "8d", 0.1386, 0.5723, 0.0707]], "relaxed_in": "r²SCAN", "starting_structure": "a calculated one from the Materials Project"}, "ground_state": {"method": "r²SCAN", "program": "dft", "energy_above_hull_meV_per_atom": 0, "magnetic_order": "antiferromagnetic", "kind_of_order_is_decided_in_this_method": false}, "notes_on_the_results": {"notes": ["The conductivity isn't settled, since at 600 K the calculated widths of its phonons are on average 9.9% of their frequencies, and we trust this perturbation theory only up to 8%. Without four-phonon scattering, whose calculated rates are unsure once they are so high, the mean width would be 4.2%. The fitted force constants give no imaginary phonon.", "The solution itself came to 0.90 W/(m K), as a mean over directions. That and the figures below may be far off, and count as no values. In our tests, crystals that were too anharmonic mostly came out at 0.4 to 0.9 times their measured conductivities, but CuI at 4 times. The force constants were fitted to the forces in 30 randomly displaced supercells, with Born charges found by perturbation theory with PBEsol+U, on the crystal as relaxed in that, with a U of 5.4 eV on Yb.", "By direction, the solution came to 0.54 W/(m K) along a, 1.23 along b and 0.95 along c.", "The forces are those of the antiferromagnetic state that was calculated, at 0 K. Its spins then have less symmetry than the crystal, so the fit averages the force constants over their domains, and misses the harmonic forces by 0.3%. Heat that the spins carry is left out, and so is their scattering of phonons. That scattering would lower the lattice's part, above all where the spins are disordered. In our test at 300 K, MnF₂, MnO and MnTe, and NiO and Fe₂O₃ with a U, came out at 0.7 to 1.4 times their measured conductivities, but Cr₂O₃ at 3.4 times.", "The heat capacity is 2.16 MJ/(m³ K). In displacements as large as classical thermal motion's, the cubic forces are 22% of the harmonic ones. The strongest bonds set that figure, which says little of a loosely held atom. Over all the modes, most of which carry little heat, the phonons' widths are on average 9.9% of their frequencies, and would be 4.2% without four-phonon scattering. Four-phonon collisions make 46% of the scattering of those that carry the heat.", "Half of the heat is carried by phonons below 44 cm⁻¹, and nine tenths below 193, in a spectrum that reaches 890 and whose widest gap runs from 536 to 651. Half is carried by free paths of over 3.8 nm, in modes that hold 1.2% of the heat capacity. Half is carried by phonons that are faster than 2.1 km/s, and half by those that live longer than 1.7 ps. These medians follow whichever modes still carry the heat, so more scattering can raise them. Those figures are of the mean over directions. In the worst one, half of the heat is carried by modes that hold 0.30% of the heat capacity, and the carriers' velocities have a median component that way of 1.6 km/s, and their lifetimes a median of 2.3 ps. In the best, those are 0.93%, 2.0 km/s and 1.2 ps.", "By frequency, in steps of 100 cm⁻¹ from zero, the shares of the heat are 78, 12, 3, 1, 1 and 1%, with 5% above 600. By branch, counted from the lowest at each wavevector, the first 6 carry 13, 32, 15, 7, 2 and 1%, and the other 66 together 30%.", "These are the 8 modes with the largest shares of the heat on this mesh of 245 wavevectors, each with its number of equivalent wavevectors, its frequency, speed and lifetime, and their joint share: branch 2 at q = (2/7, 1/7, 1/5), ×8, 41 cm⁻¹, 4.1 km/s, 2.8 ps, 3.3%; branch 2 at q = (1/7, 0, 1/5), ×4, 18 cm⁻¹, 2.2 km/s, 13 ps, 3.3%; branch 2 at q = (1/7, 1/7, 1/5), ×8, 38 cm⁻¹, 3.3 km/s, 3.0 ps, 2.7%; branch 2 at q = (0, 1/7, 0), ×2, 13 cm⁻¹, 1.9 km/s, 28 ps, 2.7%; branch 2 at q = (1/7, 1/7, 0), ×4, 22 cm⁻¹, 2.3 km/s, 10 ps, 2.5%; branch 2 at q = (0, 0, 1/5), ×2, 21 cm⁻¹, 2.6 km/s, 12 ps, 2.4%; branch 2 at q = (1/7, 0, 0), ×2, 18 cm⁻¹, 2.7 km/s, 14 ps, 2.4%; branch 3 at q = (0, 0, 1/5), ×2, 35 cm⁻¹, 4.3 km/s, 3.6 ps, 2.1%. The modes nearest Γ also stand for the longer waves that the mesh misses, so their shares, and those of the lowest frequencies, depend on the mesh. The four-phonon rates are sampled at random, so the lifetime and share of a mode that is scattered mostly that way can be far off.", "It would be 75% higher without four-phonon scattering, the same with one isotope of each element, and the same by relaxation times, which treat every collision as resisting the flow. Tunnelling between modes gives 41% of it, or 0.37 W/(m K), which is left out of the shares of the heat above. Our own correction for the longest sound waves, which phono3py's mesh samples poorly, gives 7% of the conductivity. In grains of 100 nm, whose walls scatter every phonon, it is 0.86 W/(m K), or 96% as much. That includes 0.37 W/(m K) of tunnelling, which was calculated again with the walls' scattering added to the modes' widths. Of the heat in those grains, tunnelling aside, half is carried below 45 cm⁻¹ and nine tenths below 226, and the lowest three branches carry 57%. With tunnelling, the conductivity within such a grain is 0.50 W/(m K) along a, 1.17 along b and 0.89 along c. Tunnelling isn't calculated again for the mean values without four-phonon scattering and with one isotope of each element, but is held at 0.37 W/(m K).", "By the fitted force constants, the lowest optical mode at Γ is 38 cm⁻¹, moving the atoms mostly along b, with 44% of its kinetic energy on Yb, 35% on Se and 13% on O (13% on O2); and the lowest mode of the waves that double the cell, at q = (1/2, 0, 0), is 26 cm⁻¹, moving the atoms mostly along b, with 49% of its kinetic energy on Yb, 25% on Se, 15% on O (12% on O2) and 11% on Cl. Under 40 cm⁻¹ the fit can be off by tens of cm⁻¹, and can hide a weak instability. A mode can be low because its atoms are heavy, so these shares needn't show which atom is held most loosely.", "At 600 K its phonons are strongly damped. Heat then also shifts their frequencies, which is left out, and can change the value by a third or more.", "Its stability wasn't tested further by a spectrum from frozen waves.", "The remaining notes are on the crystal's structure and ground state.", "The crystal's relaxation moved far from the starting structure.", "The magnetic order is undecided, since the states that were compared may fill their orbitals differently.", "In its magnetic order, a distortion strains the crystal by up to 0.7% and shifts atoms by up to 0.04 Å, which is averaged out in the structure that is given."]}, "run_times": {"this_property": ["Drawing of randomly displaced supercells: 4 s on 4 vCPUs (AMD EPYC).", "r²SCAN single point, 33 runs (spin-polarised): from 70 s (192 atoms, 1 k-point) to 12 min (240 atoms, 2 k-points) on 16 vCPUs, summing to 2.4 h.", "r²SCAN single point (240 atoms, 2×2×2 k-mesh, spin-polarised): 26 min on 32 vCPUs (Intel Xeon).", "PBEsol+U single point, 3 runs (48 atoms, spin-polarised): from 34 s to 2.4 min (both of those: 12 k-points) on 16 vCPUs (AMD EPYC), summing to 4.5 min.", "PBEsol+U search for the lowest filling of the orbitals (48 atoms, 4 k-points, spin-polarised, light settings): 2.4 min on 16 vCPUs (AMD EPYC).", "PBEsol+U relaxation (48 atoms, 12 k-points, spin-polarised, 7 steps): 5.9 min on 16 vCPUs (Intel Xeon).", "PBEsol+U single point with band energies, 3 runs (48 atoms, 48 k-points, spin-polarised): from 2.0 min (bands at 55 k-points) to 4.0 min (bands at 54 k-points) on 16 vCPUs, summing to 9.6 min.", "PBEsol+U DFPT permittivity and Born charges with their ground state (48 atoms, 30 k-points, 48-point k-mesh for the field's response in a reduced basis, spin-polarised): 32 min on 32 vCPUs (Intel Xeon).", "phono3py and FourPhonon, phonon Boltzmann transport with three-phonon scattering and randomly sampled four-phonon processes, after a fit of force constants to given forces (24 atoms, 245 three-phonon q-points): 4.9 min on 16 vCPUs (AMD EPYC).", "Together these used 76 vCPU-hours."]}}